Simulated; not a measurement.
{"formula": "Zn2Sn2As3N", "space_group": "C2", "property": "point defect", "of": {"defect": "As vacancy", "site": ["As", "2a", 0, 0.7284, 0]}, "method": {"name": "r²SCAN supercell at one k-point, searched from several starting structures in PBEsol, corrected for its size, and set against HSE06's band edges", "program": "VASP 6.6.1, with our DFT code for the band edges and the permittivity, and pydefect 0.10.1 for the correction", "known_error": "Seven anion vacancies' levels were 0.6 eV from measured ones on average; formation energies were 0.5 eV off for Schottky and Frenkel pairs, nearly all in halides, and a like calculation of neutral oxygen vacancies was 0.8 eV off; those tests had no host whose gap r²SCAN closes."}, "notes": ["Charges from +3 to −1 were calculated, in a supercell of 48 atoms whose images lie 10.5 Å apart. There, at one mean-value k-point, away from Γ, VASP relaxed 13 defect structures with PBEsol, and then, with r²SCAN, the best at each charge that the defect held. A relaxation stops, often at its first step in the second functional, once it is predicted to gain under 4 meV more in the first or 8 meV in the second, and that gain is counted. One that runs out of steps may have up to 50 meV left. The size correction (after Kumagai and Oba) uses a static permittivity of 16 to 21 by axis, from our DFT code's perturbation theory with r²SCAN. That functional gives this crystal next to no gap, so the permittivity is a rough one, from a coarse k-mesh that avoids the points of high symmetry. Of two sites it is on the one that is lowest at a charge of +3, by 0.20 eV in PBEsol. Its other charges were started only there, and on another site its levels may differ.", "The values leave out spin–orbit coupling."], "caution": "Some of these results are doubtful; see the notes after them.", "structure": {"cell": {"a": 12.356, "b": 5.621, "c": 5.576, "beta": 116.45}, "sites": [["Zn", "4c", 0.1066, 0, 0.8103], ["Sn", "4c", 0.1169, 0.4271, 0.3949], ["As", "2a", 0, 0.7284, 0], ["As", "4c", 0.2488, 0.7098, 0.7829], ["N", "2b", 0, 0.2142, 0.5]], "relaxed_in": "r²SCAN", "starting_structure": "a calculated one from the Open Quantum Materials Database"}, "values": {"host_band_gap_eV": 0.28, "stable_charges": [1, 0], "further_charges_may_be_stable": true, "transition_levels": [{"charges": "+1/0", "above_valence_band_eV": null, "below_conduction_band_eV": null}], "formation_energy_with_fermi_level_at_valence_band_top_eV": {"+1": 0.56, "0": null}, "formation_energy_with_fermi_level_in_mid_gap_eV": 0.7, "growth_for_these_energies": {"chemical_potentials_from_elements_at_0_K_eV": {"As": -0.51}, "in_equilibrium_with": ["the phases into which the crystal would decompose, in its place", "elemental Sn", "solid ZnSnAs₂ from the Materials Project", "solid ZnSnN₂ from the Materials Project", "solid Zn₃As₂ from the Materials Project"]}}, "ground_state": {"method": "r²SCAN", "program": "our DFT code", "energy_above_hull_meV_per_atom": 92, "magnetic_order": "none"}, "notes_on_the_results": {"notes": ["Aligned by the mean electrostatic potential, HSE06's valence-band top lies 0.20 eV below r²SCAN's, and its conduction-band bottom 0.08 eV above r²SCAN's, whose gap is 0.00 eV with the supercell's settings. Since its bands meet or nearly do, r²SCAN's edges needn't be the same states as HSE06's, so whatever rests on them is rough. Unless it is said below, a deep level stays put while those edges move, so its depth changes by that edge's shift.", "The level (+1/0) isn't settled: at a charge of 0, not every starting structure settled in the search for a distortion that traps its electron. It isn't known whether the defect can turn negative.", "At a charge of +1, its 2 nearest Zn (at first 2.53 Å away) move about 0.4 Å outwards, and its 2 nearest Sn (at first 2.64 Å away) move about 0.25 Å inwards.", "By these energies the crystal can't form from N₂ at 1000 K and 1 bar (−1.03 eV for N), so, of the growths that its competing phases allow, the one that needs the least of that gas is taken, whether or not it is the best. These energies put the crystal 92 meV per atom above its competing phases of other formulas, so it is taken as level with them, which narrows the chemical potentials' range or fixes them.", "These further numbers aren't settled. By r²SCAN's own states, at +1, 0 and −1, (+1/0) lies 0.14 eV inside the conduction band.", "These numbers aren't settled, and are only for information. With the Fermi level at the valence-band top, the formation energy came out at 0.84 eV or less at a charge of 0. A bound isn't a run's energy, but that of the next charge with a weakly bound carrier added.", "With the Fermi level at the valence-band top, the formation energy is 1.59 eV at a charge of −1. By these runs that charge is never stable, and in a larger cell the defect may not keep it.", "No growth is in equilibrium with so unstable a crystal. Its own atoms' chemical potentials are on average 0.09 eV higher than those that are used, and one element's may be many times that, which would shift the formation energies, but not the levels.", "The remaining notes are on the crystal's structure and ground state.", "The ground state's bands, in r²SCAN, touch or overlap only slightly, and that functional can close a real gap."]}, "run_times": {"this_property": ["Our DFT code, r²SCAN single point (8 atoms, 48 k-points): 9 s on 4 vCPUs (Intel Xeon Platinum 8488C).", "Our DFT code, HSE06 single point with band energies, 3 runs (8 atoms, 5×5×5 k-mesh): from 2.7 min (bands at 2 k-points) to 3.3 min (bands at 5 k-points) on 16 vCPUs (AMD EPYC), summing to 9.0 min.", "Our DFT code, r²SCAN single point with band energies (8 atoms, 135 k-points, bands at 4 k-points): 19 s on 4 vCPUs (Intel Xeon Platinum 8488C).", "Our DFT code, r²SCAN DFPT permittivity and Born charges with their ground state (8 atoms, 48 k-points): 7.2 min on 4 vCPUs (AMD EPYC).", "Our DFT code, r²SCAN DFPT Γ-point phonons with their ground state (8 atoms, 48 k-points): 38 min on 4 vCPUs (Intel Xeon 6975P-C).", "pydefect, finite-size charge corrections, 12 runs: 2 to 3 s each on 4 vCPUs (AMD EPYC), summing to 28 s.", "Its runs, timed or not, include those on the perfect crystal, and any on an element, but not those behind its hull of competing phases."]}}